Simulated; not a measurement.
{"formula": "K2CeBr4Cl2", "space_group": "C2/m", "property": "effective masses", "method": {"name": "r²SCAN+rVV10 without spin–orbit coupling or phonons, as the bare bands' conductivity masses, averaged over each edge's carriers at 300 K", "program": "The DFT code and BoltzTraP2 26.3.1"}, "notes": ["A carrier's mass is the harmonic mean over directions.", "The distance to the next band is the least at one k-point, among the states within 0.1 eV of the edge.", "A density-of-states mass gives the effective density of states at 300 K, and can lie under the conductivity mass where a band isn't parabolic.", "Values are capped at 50 mₑ. A heavier mass is only rough, and the interpolation's noise can make it far too light.", "Coordinates of k are in the reciprocal axes of the conventional cell.", "The remaining notes are on the crystal's structure and ground state.", "The gap of a halide in r²SCAN+rVV10 is typically 25 to 35% too narrow, by our tests."], "caution": "Some of these results are doubtful; see the notes after them.", "structure": {"cell": {"a": 12.717, "b": 7.543, "c": 7.655, "beta": 126.91}, "sites": [["K", "4i", 0.2459, 0, 0.7529], ["Ce", "2a", 0, 0, 0], ["Br", "8j", 0.0462, 0.2565, 0.2987], ["Cl", "4i", 0.2484, 0, 0.1621]], "relaxed_in": "r²SCAN+rVV10", "starting_structure": "a calculated one, made by putting other elements into a structure from the Materials Project or the Crystallography Open Database and relaxing it with the learned potential PET-OMat"}, "values": {"electron_mass_mₑ": "over 50", "electron_masses_by_direction_mₑ": {"along b": "over 50", "at 3° from the normal to the bc plane": "over 50", "at 3° from c": "over 50"}, "electron_density_of_states_mass_mₑ": 40, "effective_density_of_conduction_states_at_300_K_per_cm3": 6.4e+21, "conduction_bottom_at": "Γ", "distance_to_the_next_conduction_band_eV": 0.18, "hole_mass_mₑ": 1.7, "hole_masses_by_direction_mₑ": {"along b": 0.91, "along c": 1.7, "normal to the bc plane": "over 50"}, "hole_density_of_states_mass_mₑ": 3.5, "effective_density_of_valence_states_at_300_K_per_cm3": 1.6e+20, "valence_top_at": "Γ", "distance_to_the_next_valence_band_eV": 0.14}, "ground_state": {"method": "r²SCAN+rVV10", "program": "dft", "energy_above_hull_meV_per_atom": 25, "magnetic_order": "none"}, "notes_on_the_results": {"notes": ["Electrons, whose edge lies at Γ: 22000 mₑ along b, 35000 at 3° from the normal to the bc plane and 46000 at 3° from c, with a harmonic mean of 31000. Their density-of-states mass, with all bands and valleys, is 40.1 mₑ. At the edge's own wavevector, the next band lies 0.21 eV higher. Among the states within 0.1 eV of the edge, that vertical distance falls to about 0.18 eV.", "Holes, whose edge lies at Γ: 0.91 mₑ along b, 1.66 along c and 65 normal to the bc plane, with a harmonic mean of 1.74. Their density-of-states mass, with all bands and valleys, is 3.50 mₑ. At the edge's own wavevector, the next band lies 0.31 eV lower. Among the states within 0.1 eV of the edge, that vertical distance falls to about 0.14 eV.", "HSE06 puts the conduction bottom at zone-boundary point k = (0.5, 0.5, 0), so the electrons' masses may differ from these.", "With spin–orbit coupling the conduction bottom is at a point near k = (0, 0.67, 0), so the electrons' masses may differ from these.", "With spin–orbit coupling the valence top is at a point near k = (0.33, 0, 0), so the holes' masses may differ from these.", "The gap of these bands, 1.46 eV, is well under HSE06's with spin–orbit coupling, 2.54, so their edges may be other states than the real ones, or have other shapes.", "The conduction band may be cerium's 4f, which r²SCAN misplaces."], "on_the_method": {"known_error": "We have no test on bands as narrow as its electrons', whose masses depend strongly on the functional, and whose real carriers often hop as small polarons."}}, "run_times": {"this_property": ["r²SCAN+rVV10 single point with band energies, 5 runs (9 atoms, 3×3×3 k-mesh): from 6 s (bands at 57 k-points) to 18 s (bands at 320 k-points) on 16 vCPUs (Intel Xeon), summing to 68 s.", "r²SCAN+rVV10 single point with band energies (9 atoms, 3×3×3 k-mesh, bands at 1 k-point): 10 s on 4 vCPUs (Intel Xeon).", "BoltzTraP2, band interpolation and Boltzmann transport (9 atoms, 11 bands, 569 irreducible k-points): 6 s on 4 vCPUs (AMD EPYC).", "Together these used 19 vCPU-minutes."]}}